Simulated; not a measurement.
{"formula": "C12H10O2S2", "space_group": "P2_1/c", "property": "relaxed structure and formation energy", "method": {"name": "r²SCAN+rVV10", "program": "dft", "known_error": "On molecular and organic crystals with hydrogen in our tests, none with a Hubbard U, it put 14 formation energies 0.1 eV per atom below their measured enthalpies, and made volumes 5% too small, on average. Its competing phases and elements may have used any of our builds. Put on one zero, their energies agreed within 0.13 meV per atom in nine of ten, but about one magnetic run in fifty ended in another state."}, "notes": ["The hull is built from a list of measured and predicted phases of these elements, in the same method. Most of those were relaxed by a learned potential and then loosely by DFT, which in a few left the potential's cell as it was.", "The formation energy leaves out zero-point energy, which matters with so much hydrogen.", "The cohesive energy is relative to free atoms, and not to free molecules.", "An organic compound can lie far above the hull and still keep, since its bonds change only over high barriers.", "The groups are judged by their atoms' distances, and leave out bonds to metals.", "A label such as C1 counts that element's sites, in the structure's order.", "The formation energy is relative to graphite, H₂ molecules, O₂ molecules and orthorhombic S₈.", "Our list of phases has no other structure of this formula, so none was compared.", "In a crystal of molecules, the gap in r²SCAN+rVV10 was typically 35 to 45% narrower than by G₀W₀ in our tests."], "values": {"formation_energy_eV_per_atom": -0.117, "energy_above_hull_meV_per_atom": 203, "cohesive_energy_eV_per_atom": 5.03, "band_gap_eV": 3.06, "gap_is_direct": false, "least_direct_gap_eV": 3.13, "density_g_per_cm3": 1.56, "volume_Å3_per_atom": 10.22, "magnetic_order": "none", "covalent_groups_of_non_metals_per_formula_unit": {"C12H10O2S2": 1}, "dimensions_of_bonding": 0, "is_polar": false, "nearest_neighbours_Å": {"C–H": 1.08, "C–O": 1.23, "C–C": 1.38, "C–S": 1.7}, "neighbours": {"C1": "1 O at 1.23 Å and 2 C at 1.46 and 1.51 Å", "C2": "2 H at 1.10 Å (105° apart) and 2 C at 1.51 Å (C–C–C 112°)", "C3": "2 C at 1.38 and 1.46 Å (129° apart) and 1 S at 1.72 Å", "C4": "1 H at 1.08 Å, 1 C at 1.38 Å and 1 S at 1.70 Å (C–C–S 112°)", "C5 and C6": "1 H at 1.08 Å and 2 C at 1.38 to 1.41 Å (C–C–C 112 to 113°)", "H1, H2, H3, H4 and H5": "1 C at 1.08 to 1.10 Å", "O": "1 C at 1.23 Å", "S": "2 C at 1.70 and 1.72 Å (92° apart)"}, "lowest_mixture_of_other_formulas": [{"formula": "C", "share_of_atoms": 0.404}, {"formula": "CH4", "space_group": "I-43m", "share_of_atoms": 0.288, "formation_energy_eV_per_atom": -0.258, "structure_is_from": "the Materials Project"}, {"formula": "H2O", "space_group": "R-3", "share_of_atoms": 0.231, "formation_energy_eV_per_atom": -1.067, "structure_is_from": "the Materials Project"}, {"formula": "S", "share_of_atoms": 0.077}], "energy_above_that_mixture_meV_per_atom": 203}, "structure": {"cell": {"a": 5.464, "b": 6.115, "c": 16.63, "beta": 106.98}, "sites": [["C", "4e", 0.0087, 0.2197, 0.0838], ["C", "4e", 0.0822, 0.0997, 0.0151], ["C", "4e", 0.16, 0.0881, 0.6187], ["C", "4e", 0.325, 0.7421, 0.2014], ["C", "4e", 0.3576, -0.0094, 0.5957], ["C", "4e", 0.4502, 0.6998, 0.1422], ["H", "4e", 0.0679, 0.2133, 0.963], ["H", "4e", 0.2851, 0.0559, 0.038], ["H", "4e", 0.3575, 0.6249, 0.746], ["H", "4e", 0.3986, 0.1969, 0.8666], ["H", "4e", 0.4339, 0.0587, 0.548], ["O", "4e", 0.1709, 0.6611, 0.3909], ["S", "4e", 0.0943, 0.5537, 0.1997]], "relaxed_in": "r²SCAN+rVV10", "before_relaxation": {"source": "a measured one from the Crystallography Open Database", "space_group": "P2_1/c", "cell": {"a": 5.635, "b": 6.224, "c": 17.048, "beta": 106.37}, "sites": [["C", "4e", 0.0122, 0.2123, 0.0837], ["C", "4e", 0.0802, 0.097, 0.0154], ["C", "4e", 0.1589, 0.0981, 0.6181], ["C", "4e", 0.3195, 0.7172, 0.2017], ["C", "4e", 0.3637, 0.0003, 0.5932], ["C", "4e", 0.446, 0.682, 0.1447], ["H", "4e", 0.0659, 0.1961, 0.9704], ["H", "4e", 0.2515, 0.0515, 0.0345], ["H", "4e", 0.3544, 0.6703, 0.7391], ["H", "4e", 0.4252, 0.2302, 0.86], ["H", "4e", 0.4277, 0.0482, 0.5516], ["O", "4e", 0.158, 0.6535, 0.3909], ["S", "4e", 0.0954, 0.5356, 0.1966]]}}, "measured": ["Measured at an unlisted temperature: a = 5.635 Å, b = 6.224 Å, c = 17.048 Å and β = 106.37° (Luo et al., MedChemComm, 2012; COD 7112583). The relaxed volume is 7.4% smaller. In the measured cell, the relaxed fractional coordinates put every atom but H within 0.16 Å of its measured place, and every H within 0.31 Å. A measured place of H is often rough, above all where it was found with X-rays, which hardly see H and put it too near the atom that it is bonded to."], "notes_on_the_results": {"notes": ["DFT reaches this structure both by itself and after a learned potential has taken the relaxation's first steps. No distortion of lower symmetry was looked for, except any that an order of spins or orbitals brings, so the crystal may be unstable against one.", "Its volume ends 7% smaller than in the measured structure from which it began. The calculation leaves out thermal and zero-point expansion.", "The strongest bonds, judged by their lengths, form separate C₁₂H₁₀O₂S₂ groups, and the shortest contact between those is H–H at 2.06 Å. Between atoms other than H it is O–S at 3.15 Å.", "No moments survive from a start with parallel spins.", "The band gap is indirect, from the zone-boundary point k = (0.5, 0, 0) to a point near k = (0.5, 0.4, 0). The least direct gap lies at a point near k = (0.5, 0.13, 0). Here k is in the reciprocal axes of the conventional cell."]}, "run_times": {"relaxation_and_ground_state": ["The learned potential PET-MAD, first guess at the structure, which DFT may not use (52 atoms): 22 s on 4 vCPUs (AMD EPYC).", "r²SCAN+rVV10 single point, 2 runs (52 atoms, 18 k-points, spin-polarised): 14 to 17 s each on 16 vCPUs (Intel Xeon).", "r²SCAN+rVV10 relaxation, 5 runs (52 atoms): from 16 s (12 k-points, 8 steps) to 42 s (18 k-points, 15 steps) on 16 vCPUs (Intel Xeon), summing to 2.1 min.", "r²SCAN+rVV10 single point with band energies, 4 runs (52 atoms, 18 k-points): from 6 s (bands at 15 k-points) to 20 s (bands at 56 k-points) on 16 vCPUs, summing to 53 s.", "Together these used 58 vCPU-minutes."]}}